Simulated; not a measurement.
{"formula": "Cu5Au6Ga", "space_group": "Immm", "property": "Mössbauer parameters", "of": {"nucleus": "197Au"}, "method": {"name": "r²SCAN", "program": "dft", "known_error": "Those of linear gold(I) were 11 to 38% too small, and those of square-planar gold(III) up to 1.9 mm/s off, most of all where the measured one is near zero."}, "notes": ["Spin–orbit coupling is left out, which can move the gradients at and beside Au. In our tests it moved some heavy elements' by next to nothing, and Bi's in Bi₂Se₃ by over half.", "Where the asymmetry is near 1, the signs and Vzz's axis say little."], "structure": {"cell": {"a": 4.166, "b": 6.821, "c": 12.503}, "sites": [["Cu", "2a", 0, 0, 0], ["Cu", "4i", 0, 0, 0.3311], ["Cu", "4j", 0.5, 0, 0.1674], ["Au", "4h", 0, 0.253, 0.5], ["Au", "8l", 0, 0.2488, 0.1673], ["Ga", "2d", 0.5, 0, 0.5]], "relaxed_in": "r²SCAN", "starting_structure": "a calculated one from the Alexandria database"}, "values": {"sites": {"Au1": {"isomer_shift_mm_per_s": null, "quadrupole_splitting_mm_per_s": 0.82, "Vzz_1e21_V_per_m2": 6.78, "asymmetry": 0.96, "Vzz_axis": "along b"}, "Au2": {"isomer_shift_mm_per_s": null, "quadrupole_splitting_mm_per_s": 0.65, "Vzz_1e21_V_per_m2": 5.87, "asymmetry": 0.5, "Vzz_axis": "at 36° to its shortest bond (to Cu)"}}}, "ground_state": {"method": "r²SCAN", "program": "dft", "energy_above_hull_meV_per_atom": 16, "magnetic_order": "none"}, "notes_on_the_results": {"notes": ["The parameters are for atoms at rest. Velocities are for the γ ray of 77.3 keV. The splitting has the sign of eQVzz, for the ground level's tabulated quadrupole moment Q of +547 mb (Stone, IAEA, INDC(NDS)-0833, 2021). A site's number counts its element's sites in the structure's order.", "At Au1 the isomer shift comes out as +1.65 mm/s.", "At Au2 the isomer shift comes out as +1.52 mm/s.", "By Löwdin's projections in the DFT code, Au1's d orbitals hold 9.72 electrons, and dxy + dx²−y² − (dxz + dyz)/2 − dz² is 0.00, with z along the axis of Vzz; Au2's d orbitals hold 9.74 electrons, and dxy + dx²−y² − (dxz + dyz)/2 − dz² is +0.01, with z along the axis of Vzz. These counts move charge from anions to cations, so they compare only between sites with like neighbours, and to about 0.03 electron. A positive imbalance makes Vzz more positive, but uneven p orbitals, which aren't counted, often outweigh it.", "The isomer shift is against a source in Pt, from the density at the nucleus by a straight line that is fitted to the measured shifts of 12 sites. It misses those by nearly a fifth of their range, so the shift isn't given as a value."]}, "run_times": {"this_property": ["r²SCAN single point with electric field gradients (12 atoms, 1,080 k-points): 90 s on 4 vCPUs (Intel Xeon).", "r²SCAN single point with electric field gradients on a coarser k-mesh as a check (12 atoms, 480 k-points): 51 s on 4 vCPUs (Intel Xeon).", "r²SCAN single point (12 atoms, 480 k-points): 77 s on 4 vCPUs (Intel Xeon).", "Together these used 15 vCPU-minutes."]}}